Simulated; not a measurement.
{"formula": "Ag2CuPTe4", "space_group": "I-4", "property": "Seebeck coefficient against doping and temperature", "of": {"carriers": "electrons"}, "method": {"name": "Boltzmann equation at a constant relaxation time, on r²SCAN's bands with spin–orbit coupling and without rVV10", "program": "The DFT code and BoltzTraP2 26.3.1", "known_error": "In our tests on six undoped semimetals at 300 K, it had the wrong sign in four, and missed the measured coefficients by 9 to 177 μV/K. In later tests with the DFT code on ScAs and WSi₂, whose bands overlap by over 1 eV, it had the right signs, and missed their small coefficients by up to 7 μV/K. In our tests on 18 doped crystals with gaps under 1 eV in r²SCAN, it missed 76 measured coefficients by 24 μV/K in the median, and nine in ten by under 100."}, "notes": ["BoltzTraP2 interpolated the bands from 451 k-points that symmetry leaves distinct, and misses further points near the edges by about 2 meV.", "Each mass is that of one parabolic band with as many electrons and the same conductivity or Seebeck coefficient. Those are of the electrons alone, and count the undoped crystal's own among them.", "The values without an axis are for grains of all orientations side by side.", "While one sign of carrier conducts, the coefficient depends on how the relaxation time changes with energy, and not on its length. The second set of values has scattering in proportion to the density of states, which in doped crystals missed measurements by more, nearly always falling short, and sometimes had the wrong sign. Among undoped semimetals it had the measured sign in CoSi, NbP, NbAs, TaAs and ScAs, but on r²SCAN's bands not in Fe₂VAl.", "Doping only moves the Fermi level in the static crystal's bands, which is crude at 10²¹ per cm³. Phonon drag and polarons are left out, and whether the crystal can be so doped or so heated isn't calculated.", "The remaining notes are on the crystal's structure and ground state.", "r²SCAN+rVV10 puts Cu's and Ag's filled d levels too high, so such a compound's gap is typically 0.6 to 1.1 eV too narrow, and can close."], "caution": "Some of these results are doubtful; see the notes after them.", "structure": {"cell": {"a": 6.273, "c": 11.466}, "sites": [["Ag", "2a", 0, 0, 0], ["Ag", "2c", 0, 0.5, 0.25], ["Cu", "2b", 0, 0, 0.5], ["P", "2d", 0, 0.5, 0.75], ["Te", "8g", 0.2169, 0.2558, 0.6222]], "relaxed_in": "r²SCAN+rVV10", "starting_structure": "a calculated one from the Alexandria database"}, "values": {"net_doping_per_cm3": [1e+18, 1e+19, 1e+20, 1e+21], "seebeck_coefficient_microvolt_per_K": {"300 K": [-5, -40, -79, -41], "600 K": [10, -8, -104, -74], "900 K": [28, 19, -56, -94]}, "seebeck_coefficient_with_scattering_by_density_of_states_microvolt_per_K": {"300 K": [8, -5, -22, 7], "600 K": [16, 12, -13, 11], "900 K": [23, 21, 10, 10]}, "seebeck_coefficient_by_axis_microvolt_per_K": {"a": {"300 K": [-15, -50, -82, -45], "600 K": [-6, -25, -116, -79], "900 K": [5, -4, -79, -99]}, "c": {"300 K": [17, -16, -72, -16], "600 K": [49, 33, -68, -47], "900 K": [86, 79, 12, -66]}}, "conductivity_over_relaxation_time_1e18_per_ohm_m_s": {"300 K": [2.1, 2.2, 6.3, 28], "600 K": [4.4, 4.4, 6.3, 27], "900 K": [7.6, 7.6, 8.1, 25]}, "conductivity_over_relaxation_time_by_axis_1e18_per_ohm_m_s": {"a": {"300 K": [2.2, 2.3, 7.1, 36], "600 K": [4.6, 4.7, 7.1, 35], "900 K": [8.2, 8.2, 9.1, 32]}, "c": {"300 K": [1.9, 1.9, 4.8, 12], "600 K": [3.8, 3.8, 4.6, 12], "900 K": [6.5, 6.4, 6.0, 12]}}, "undoped_seebeck_coefficient_microvolt_per_K": {"300 K": -1, "600 K": 12, "900 K": 29}, "undoped_seebeck_coefficient_with_scattering_by_density_of_states_microvolt_per_K": {"300 K": 10, "600 K": 16, "900 K": 23}, "undoped_seebeck_coefficient_by_axis_microvolt_per_K": {"a": {"300 K": -11, "600 K": -4, "900 K": 6}, "c": {"300 K": 20, "600 K": 51, "900 K": 87}}, "undoped_conductivity_over_relaxation_time_1e18_per_ohm_m_s": {"300 K": 2.1, "600 K": 4.4, "900 K": 7.6}, "undoped_conductivity_over_relaxation_time_by_axis_1e18_per_ohm_m_s": {"a": {"300 K": 2.2, "600 K": 4.6, "900 K": 8.2}, "c": {"300 K": 1.9, "600 K": 3.9, "900 K": 6.5}}, "undoped_carriers_of_each_sign_per_cm3": {"300 K": 1.2e+19, "600 K": 3.4e+19, "900 K": 7.7e+19}, "fermi_level_above_the_conduction_band_bottom_eV": {"300 K": [0.03, 0.04, 0.13, 0.34], "600 K": [0.02, 0.03, 0.1, 0.32], "900 K": [0.01, 0.02, 0.07, 0.3]}, "conductivity_mass_in_electron_masses": {"300 K": [0.36, 0.37, 0.45, 1.0], "600 K": [0.48, 0.49, 0.55, 1.0], "900 K": [0.66, 0.66, 0.71, 1.1]}, "seebeck_mass_in_electron_masses": {"300 K": [0.52, 0.53, 0.62, 1.4], "600 K": [0.65, 0.66, 0.72, 1.3], "900 K": [0.82, 0.83, 0.87, 1.2]}, "highest_power_factor_over_relaxation_time_1e10_W_per_m_K2_s": {"300 K": 4.6, "600 K": 15, "900 K": 22}, "doping_at_that_power_factor_per_cm3": {"300 K": 1e+21, "600 K": 1e+21, "900 K": 9e+20}, "seebeck_coefficient_at_that_power_factor_microvolt_per_K": {"300 K": -41, "600 K": -74, "900 K": -99}, "with_a_coefficient_of_at_least_100_microvolt_per_K": {"highest_power_factor_over_relaxation_time_1e10_W_per_m_K2_s": {"600 K": 12, "900 K": 22}, "doping_at_that_power_factor_per_cm3": {"600 K": 3e+20, "900 K": 8e+20}, "seebeck_coefficient_at_that_power_factor_microvolt_per_K": {"600 K": -100, "900 K": -100}}, "overlap_of_these_bands_eV": 0.07}, "ground_state": {"method": "r²SCAN+rVV10", "program": "dft", "energy_above_hull_meV_per_atom": 88, "magnetic_order": "none"}, "notes_on_the_results": {"notes": ["The undoped crystal's own electrons and holes change the coefficient by 10 μV/K or more up to 10¹⁹ per cm³ at 300 K, up to 10²⁰ at 600 K and up to 10²⁰ at 900 K, and the second set's often at heavier doping and lower temperature too. Those values, of which some even have their sign reversed, hang on the overlap, and on giving electrons and holes the same relaxation time. r²SCAN can close a real gap. HSE06 gives these bands a gap of 0.37 eV.", "The bands have an overlap of 0.07 eV, against a gap or overlap of under 0.05 eV without spin–orbit coupling. A narrow gap or an overlap can change much with the method, and these results with it.", "Within 0.3 eV of their bottom, the conduction bands have minima at a point near k = (0.47, 0.53, 0) (4 valleys, in one spin–orbit branch) and at Γ (one valley, 0.08 eV higher). Here k is in the reciprocal axes of the conventional cell. Valleys with a barrier of under 15 meV between them count as one. Where the coupling parts the spins, a valley that is named for a point may lie beside it.", "If the real crystal has a gap, even HSE06 may leave it too narrow or closed, since the structure was relaxed without one, which can move the bonds that set it.", "The undoped values hang on the overlap, and the coefficient above all on the assumption that electrons and holes have the same relaxation time. At 300 K the two sets disagree even in its sign, so the bands alone don't settle it.", "The highest power factor is sought among the dopings of 10¹⁷ to 10²¹ per cm³ that give the coefficient the carriers' own sign, and leave the Fermi level within 0.5 eV of the overlap. At 300 and 600 K it is still rising at one of those limits. At 300, 600 and 900 K its coefficient is under 100 μV/K in size, so the carriers' own conduction of heat would leave a poor thermoelectric."]}, "run_times": {"this_property": ["r²SCAN single point (8 atoms, 36 k-points): 11 s on 4 vCPUs (Intel Xeon Platinum 8259CL).", "r²SCAN single point (8 atoms, 432 k-points): 28 s on 4 vCPUs (AMD EPYC).", "r²SCAN single point with band energies, 2 runs (8 atoms, 200 k-points): 17 s (bands at 162 k-points) and 28 s (bands at 476 k-points) on 16 vCPUs (AMD EPYC).", "r²SCAN single point with band energies (8 atoms, 200 k-points, bands at 8 k-points): 16 s on 4 vCPUs (AMD EPYC).", "r²SCAN+SOC single point with band energies, 4 runs (8 atoms, 245 k-points): from 22 s (bands at 34 k-points) to 64 s (bands at 184 k-points) on 16 vCPUs (AMD EPYC), summing to 3.2 min.", "BoltzTraP2, band interpolation and Boltzmann transport (8 atoms, 12 bands, 451 irreducible k-points): 18 s on 4 vCPUs (AMD EPYC).", "BoltzTraP2, band interpolation and search for valleys (8 atoms, 12 bands, 451 irreducible k-points): 13 s on 4 vCPUs (AMD EPYC).", "Together these used 69 vCPU-minutes."]}}